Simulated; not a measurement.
{"material": "amorphous SiO₂/largely crystalline HfO₂ with an oxide layer of 75% In and 25% Lu", "family": "dipole layers between amorphous silica and largely crystalline hafnia", "design": {"dopant": "In", "codopant": "Lu", "share": 25}, "added_cations_1e14_per_cm2": {"In": 5.44, "Lu": 1.81}, "method": "Learned potentials made this structure. NEP89 quenched the two films, and PET-MAD relaxed them, and then, with every mass set to 25 u, melted the middle of the stack at 5000 K, held it at 3200 K for 4.5 ps, cooled it to 1400 K in 9 ps and then to 100 K, and relaxed it. r²SCAN at 500 eV (PAW, Γ point, dipole correction) then relaxed it for up to 12 steps, towards 0.12 eV/Å. Atoms tagged 0 stayed where the potentials put them, and those tagged 2 moved as one body. The undoped stacks' and crystalline oxides' values were calculated beforehand in the DFT code, with the same PAW files. A threshold shift is the vacuum step of a blank, which is the same stack with a layer of HfO₂, less this stack's.", "check_against_measurements": "This method missed its check: for six elements, differences between mean shifts were 0.32 V off, where 0.25 was allowed and predicting no change gives 0.44. That supports a large change's direction, and not its size. The other quantities are unchecked. No measured shift was compared for In. No measured shift was compared for Lu.", "limits": "There is no silicon channel, gate metal or fixed charge, and the layer was put at the interface by hand. The potentials have no explicit long-range electrostatics. PET-MAD's energies favour large dipoles more than r²SCAN's do, so it probably exaggerates differences between layers. The slab's free faces can set its gap. The melt's height is fixed by an assumed volume for each oxide, which the added thickness mostly repeats.", "note": "This is one small glass. Its step scatters from glass to glass by 0.6 to 1.2 V, depending on the layer, so only the mean of many is a prediction. A state's shares are as the DFT code divides it among the atoms, and another division would give other shares.", "zero_of_the_shifts": "The blank only adds HfO₂ to HfO₂, which should shift nothing, yet its vacuum step lies 0.26 ± 0.05 V from that of the stack with no layer, for an unknown cause. So the zero of these shifts is unsure by about that much, and those from the blank were mostly more negative than the measured ones. This layer's mean shift is negative from the blank and positive from the stack with no layer, so the calculation doesn't show which way it moves a threshold.", "threshold_shift_of_all_cells_V": {"mean": -0.205, "standard_error": 0.072, "cells": 127, "mean_from_the_stack_with_no_layer": 0.057}, "r2SCAN": {"vacuum_step_hafnia_less_silica_eV": -1.176, "slab_gap_eV": 2.481, "highest_filled_state_shares": {"O": 0.95, "Si": 0.0, "Hf": 0.05, "In": 0.0, "Lu": 0.0}, "lowest_empty_state_shares": {"O": 0.55, "Si": 0.02, "Hf": 0.04, "In": 0.37, "Lu": 0.02}, "threshold_shift_V": -0.193, "largest_force_left_eV_per_angstrom": 0.105, "dopants": {"In": {"effective_coordination_number": 4.27, "oxygen_bond_angstrom": 2.111, "share_of_its_oxygens_on_Si": 0.36, "share_of_its_oxygens_on_Hf": 0.68}, "Lu": {"effective_coordination_number": 5.38, "oxygen_bond_angstrom": 2.194, "share_of_its_oxygens_on_Si": 0.33, "share_of_its_oxygens_on_Hf": 0.75}}, "Si_O_Si_bridges": 40, "oxygens_on_one_Si": 16, "O_O_bonds": 0}, "structure_from_the_learned_potentials": {"cell_angstrom": [10.5, 10.5, 29.0], "elements": "O O Si O O O O Si Si O O Si O O O Si O O Si Si Si O O Si O O O Si O O Si Si O O O O O Si Si O O O Si Si O O Si O O Si O O O O O O O O O Si O Si Si O O O O Si Si O O Si Hf O O O Hf Hf O O O Hf O Hf O Hf Hf O O Hf Hf O O O O Hf O O O O Hf Hf O Hf Hf O O O O O O O O O Hf Hf Hf Hf O O O O O Hf O O Hf O O O O Hf O O O Hf Hf O O O Hf O O O In O O O Lu Lu O O O In In O O O O O In O In In", "tags": "10001011101011000110110111110011001110110101000100010101111001010000100011221212111121222222212221121212211211221112122212211111111212221122122111111111111111111111", "positions_angstrom": [[9.765, 4.825, 12.42], [0.514, 7.755, 8.141], [7.578, 5.099, 6.179], [5.448, 2.96, 7.533], [1.62, 3.837, 13.097], [6.96, 9.418, 5.962], [9.384, 1.633, 11.304], [8.95, 5.23, 11.02], [2.601, 0.572, 9.594], [1.35, 4.02, 5.595], [4.217, 2.95, 13.591], [0.034, 3.964, 6.579], [1.196, 1.367, 9.828], [3.517, 8.095, 11.009], [3.249, 5.728, 5.825], [6.077, 6.374, 8.433], [7.47, 6.648, 5.605], [9.812, 5.982, 9.871], [10.238, 0.715, 10.22], [3.808, 7.034, 6.589], [7.932, 2.374, 11.456], [8.119, 6.514, 11.631], [5.039, 7.69, 5.76], [0.142, 4.184, 13.654], [7.41, 0.013, 14.71], [7.773, 9.539, 10.354], [6.801, 1.476, 10.717], [5.052, 4.985, 10.866], [6.71, 7.757, 7.866], [0.316, 5.029, 7.771], [6.646, 0.04, 9.876], [2.671, 2.994, 14.001], [4.504, 6.445, 7.963], [2.979, 3.756, 7.666], [5.894, 4.612, 12.212], [3.058, 0.163, 11.095], [1.545, 6.952, 12.304], [4.164, 3.02, 8.49], [3.399, 4.543, 16.513], [1.907, 0.869, 16.628], [4.05, 3.232, 5.342], [1.889, 6.285, 9.71], [5.555, 2.891, 5.927], [2.423, 0.352, 15.169], [9.461, 0.794, 8.773], [3.743, 1.508, 8.899], [9.966, 0.881, 7.244], [5.234, 9.807, 10.097], [0.534, 10.145, 6.931], [2.902, 4.169, 6.075], [2.411, 9.718, 8.67], [5.982, 6.044, 10.008], [6.595, 4.036, 5.415], [8.152, 3.857, 10.71], [0.008, 2.388, 6.967], [7.463, 2.532, 13.073], [4.961, 9.675, 12.699], [3.682, 5.595, 11.455], [0.033, 9.748, 10.839], [0.559, 6.25, 8.782], [9.084, 4.483, 6.014], [4.204, 9.527, 11.295], [1.488, 8.949, 7.585], [4.621, 3.788, 9.856], [8.576, 0.774, 6.434], [6.12, 1.372, 5.752], [6.996, 5.216, 7.715], [7.029, 0.372, 6.688], [2.611, 6.759, 11.121], [2.605, 8.134, 6.699], [6.599, 0.377, 8.312], [6.583, 7.89, 6.242], [0.604, 9.592, 16.927], [2.951, 8.938, 19.963], [6.641, 5.507, 23.65], [1.722, 0.259, 21.844], [4.64, 3.951, 19.624], [2.833, 9.006, 22.125], [8.317, 2.584, 16.929], [9.499, 3.757, 21.645], [3.951, 10.296, 15.203], [0.289, 5.751, 16.873], [8.542, 5.384, 19.974], [8.694, 3.83, 18.668], [4.199, 2.009, 23.614], [6.318, 1.904, 17.59], [0.247, 0.255, 23.231], [4.252, 0.26, 21.65], [9.448, 2.008, 23.605], [2.836, 2.009, 22.134], [8.083, 5.506, 22.122], [9.446, 5.511, 23.601], [6.643, 9.002, 23.65], [2.871, 1.892, 19.896], [1.39, 2.007, 23.658], [5.498, 0.253, 23.235], [4.25, 3.756, 21.65], [4.521, 7.183, 18.188], [9.628, 0.188, 15.898], [6.969, 3.754, 21.843], [2.54, 7.21, 18.922], [5.496, 7.254, 23.228], [9.393, 8.908, 17.906], [5.497, 3.755, 23.235], [8.085, 2.006, 22.127], [3.614, 3.574, 17.808], [3.04, 5.494, 19.936], [1.72, 3.757, 21.844], [5.465, 2.01, 19.478], [5.752, 5.425, 20.115], [9.497, 7.255, 21.638], [6.969, 0.255, 21.84], [9.357, 8.1, 13.442], [6.207, 2.224, 15.413], [5.962, 3.855, 14.038], [0.244, 3.756, 23.233], [5.662, 7.406, 19.881], [2.833, 5.508, 22.128], [1.389, 5.509, 23.652], [9.501, 0.26, 21.643], [9.938, 2.938, 14.363], [4.247, 7.254, 21.644], [6.642, 2.003, 23.654], [4.291, 0.246, 19.576], [4.825, 0.358, 17.61], [8.438, 2.122, 19.792], [9.02, 0.21, 19.354], [6.531, 3.946, 18.102], [7.506, 0.324, 17.962], [2.428, 8.672, 17.368], [8.413, 8.966, 20.136], [0.244, 7.256, 23.225], [8.833, 5.63, 17.364], [1.716, 7.257, 21.833], [4.199, 9.004, 23.6], [8.083, 9.005, 22.12], [8.558, 1.72, 15.156], [4.808, 4.918, 15.775], [6.967, 7.256, 21.833], [1.391, 9.003, 23.65], [9.076, 7.226, 19.322], [9.448, 9.007, 23.595], [4.198, 5.509, 23.605], [0.527, 6.797, 18.697], [5.545, 0.515, 14.06], [5.654, 9.374, 19.867], [7.234, 5.259, 14.863], [2.201, 1.456, 14.031], [0.829, 7.754, 14.063], [6.563, 5.955, 16.939], [2.406, 5.763, 16.992], [0.079, 5.482, 14.694], [2.484, 3.66, 15.485], [1.594, 2.241, 18.29], [9.06, 8.463, 11.366], [7.19, 7.257, 18.587], [0.202, 3.804, 18.012], [1.457, 9.587, 14.887], [6.281, 8.075, 16.101], [0.212, 7.614, 16.12], [7.875, 9.362, 16.457], [0.334, 0.482, 18.604], [8.452, 6.313, 13.717], [4.471, 8.924, 16.807]]}, "structure_after_r2SCAN": {"cell_angstrom": [10.5, 10.5, 29.0], "elements": "O O Si O O O O Si Si O O Si O O O Si O O Si Si Si O O Si O O O Si O O Si Si O O O O O Si Si O O O Si Si O O Si O O Si O O O O O O O O O Si O Si Si O O O O Si Si O O Si Hf O O O Hf Hf O O O Hf O Hf O Hf Hf O O Hf Hf O O O O Hf O O O O Hf Hf O Hf Hf O O O O O O O O O Hf Hf Hf Hf O O O O O Hf O O Hf O O O O Hf O O O Hf Hf O O O Hf O O O In O O O Lu Lu O O O In In O O O O O In O In In", "tags": "10001011101011000110110111110011001110110101000100010101111001010000100011221212111121222222212221121212211211221112122212211111111212221122122111111111111111111111", "positions_angstrom": [[9.909, 4.623, 12.189], [0.514, 7.755, 8.141], [7.578, 5.099, 6.179], [5.448, 2.96, 7.533], [1.804, 3.675, 12.811], [6.96, 9.418, 5.962], [9.417, 1.554, 11.275], [8.98, 5.129, 10.934], [2.626, 0.554, 9.599], [1.35, 4.02, 5.595], [4.396, 2.68, 13.355], [0.034, 3.964, 6.579], [1.216, 1.322, 9.856], [3.475, 8.042, 10.92], [3.249, 5.728, 5.825], [6.077, 6.374, 8.433], [7.47, 6.648, 5.605], [9.8, 6.011, 9.832], [10.262, 0.642, 10.198], [3.808, 7.034, 6.589], [7.975, 2.304, 11.358], [8.17, 6.369, 11.645], [5.039, 7.69, 5.76], [0.329, 4.023, 13.386], [7.581, -0.07, 14.386], [7.768, 9.437, 10.319], [6.81, 1.364, 10.721], [5.094, 4.964, 10.841], [6.71, 7.757, 7.866], [0.316, 5.029, 7.771], [6.65, -0.054, 9.845], [2.832, 2.794, 13.711], [4.504, 6.445, 7.963], [2.979, 3.756, 7.666], [5.944, 4.556, 12.15], [3.13, 0.113, 11.074], [1.479, 6.792, 12.089], [4.164, 3.02, 8.49], [3.542, 4.352, 16.235], [2.104, 0.716, 16.363], [4.05, 3.232, 5.342], [1.954, 6.195, 9.583], [5.555, 2.891, 5.927], [2.612, 0.205, 14.903], [9.461, 0.794, 8.773], [3.743, 1.508, 8.899], [9.966, 0.881, 7.244], [5.228, 9.701, 9.956], [0.534, 10.145, 6.931], [2.902, 4.169, 6.075], [2.411, 9.718, 8.67], [6.001, 6.051, 10.004], [6.595, 4.036, 5.415], [8.162, 3.77, 10.571], [0.008, 2.388, 6.967], [7.578, 2.486, 12.966], [5.097, 9.526, 12.536], [3.724, 5.571, 11.427], [0.023, 9.654, 10.768], [0.559, 6.25, 8.782], [9.084, 4.483, 6.014], [4.244, 9.43, 11.192], [1.488, 8.949, 7.585], [4.643, 3.775, 9.841], [8.576, 0.774, 6.434], [6.12, 1.372, 5.752], [6.996, 5.216, 7.715], [7.029, 0.372, 6.688], [2.63, 6.674, 10.998], [2.605, 8.134, 6.699], [6.599, 0.377, 8.312], [6.583, 7.89, 6.242], [0.81, 9.437, 16.67], [3.163, 8.729, 19.637], [6.836, 5.316, 23.327], [1.917, 0.068, 21.521], [4.865, 3.768, 19.318], [3.028, 8.815, 21.803], [8.527, 2.413, 16.656], [9.694, 3.566, 21.322], [4.14, 10.181, 14.933], [0.457, 5.566, 16.609], [8.738, 5.21, 19.67], [8.892, 3.649, 18.391], [4.394, 1.818, 23.291], [6.527, 1.701, 17.327], [0.442, 0.064, 22.908], [4.447, 0.069, 21.327], [9.643, 1.818, 23.282], [3.031, 1.818, 21.812], [8.278, 5.315, 21.799], [9.641, 5.32, 23.278], [6.838, 8.811, 23.327], [3.064, 1.69, 19.601], [1.585, 1.816, 23.335], [5.693, 0.062, 22.912], [4.445, 3.565, 21.328], [4.747, 6.974, 17.834], [9.856, 0.019, 15.578], [7.164, 3.563, 21.52], [2.735, 7.012, 18.586], [5.691, 7.063, 22.905], [9.586, 8.758, 17.61], [5.692, 3.564, 22.913], [8.28, 1.815, 21.805], [3.782, 3.385, 17.52], [3.263, 5.317, 19.603], [1.914, 3.566, 21.522], [5.65, 1.813, 19.196], [5.961, 5.248, 19.827], [9.692, 7.064, 21.316], [7.164, 0.064, 21.518], [9.4, 8.028, 13.388], [6.308, 2.072, 15.243], [6.076, 3.727, 13.93], [0.439, 3.566, 22.91], [5.818, 7.229, 19.578], [3.028, 5.317, 21.805], [1.584, 5.318, 23.329], [9.696, 0.069, 21.32], [10.16, 2.77, 14.115], [4.442, 7.063, 21.321], [6.837, 1.812, 23.331], [4.484, 0.044, 19.266], [5.046, 0.158, 17.32], [8.589, 1.925, 19.461], [9.194, 0.012, 19.022], [6.712, 3.766, 17.826], [7.72, 0.114, 17.596], [2.648, 8.484, 17.048], [8.613, 8.786, 19.822], [0.439, 7.065, 22.902], [9.013, 5.457, 17.082], [1.911, 7.066, 21.51], [4.394, 8.814, 23.278], [8.278, 8.814, 21.797], [8.781, 1.564, 14.894], [4.945, 4.766, 15.516], [7.162, 7.065, 21.51], [1.586, 8.812, 23.327], [9.27, 7.055, 19.024], [9.643, 8.816, 23.273], [4.392, 5.318, 23.283], [0.727, 6.631, 18.41], [5.697, 0.486, 13.784], [5.866, 9.194, 19.578], [7.422, 5.041, 14.743], [2.308, 1.278, 13.755], [0.923, 7.659, 13.854], [6.717, 5.783, 16.734], [2.573, 5.586, 16.694], [0.245, 5.314, 14.44], [2.65, 3.477, 15.191], [1.79, 2.073, 18.014], [9.06, 8.344, 11.311], [7.38, 7.082, 18.327], [0.396, 3.643, 17.732], [1.667, 9.426, 14.642], [6.528, 7.874, 15.782], [0.366, 7.443, 15.881], [8.117, 9.186, 16.052], [0.525, 0.312, 18.321], [8.621, 6.184, 13.697], [4.703, 8.747, 16.47]]}, "run_times": ["melt and quench of 2 cells with the learned potential PET-MAD, 64 runs (164 atoms): 2,206 to 5,253 s each on 4 vCPUs (AMD EPYC, Intel Xeon).", "r²SCAN relaxation, 128 runs (164 atoms): 121 to 874 s each on 16 vCPUs (AMD EPYC, Intel Xeon).", "HSE06 single point, 4 runs (164 atoms): 380 to 559 s each on 16 vCPUs (AMD EPYC)."]}